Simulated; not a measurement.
{"material": "amorphous SiO₂/largely crystalline HfO₂ with an oxide layer of 75% W and 25% Pb", "family": "dipole layers between amorphous silica and largely crystalline hafnia", "design": {"dopant": "Pb", "codopant": "W", "share": 75}, "added_cations_1e14_per_cm2": {"Pb": 1.81, "W": 5.44}, "method": "Learned potentials made this structure. NEP89 quenched the two films, and PET-MAD relaxed them, and then, with every mass set to 25 u, melted the middle of the stack at 5000 K, held it at 3200 K for 4.5 ps, cooled it to 1400 K in 9 ps and then to 100 K, and relaxed it. r²SCAN at 500 eV (PAW, Γ point, dipole correction) then relaxed it for up to 12 steps, towards 0.12 eV/Å. Atoms tagged 0 stayed where the potentials put them, and those tagged 2 moved as one body. The undoped stacks' and crystalline oxides' values were calculated beforehand in the DFT code, with the same PAW files. A threshold shift is the vacuum step of a blank, which is the same stack with a layer of HfO₂, less this stack's.", "check_against_measurements": "This method missed its check: for six elements, differences between mean shifts were 0.32 V off, where 0.25 was allowed and predicting no change gives 0.44. That supports a large change's direction, and not its size. The other quantities are unchecked. No measured shift was compared for Pb. No measured shift was compared for W.", "limits": "There is no silicon channel, gate metal or fixed charge, and the layer was put at the interface by hand. The potentials have no explicit long-range electrostatics. PET-MAD's energies favour large dipoles more than r²SCAN's do, so it probably exaggerates differences between layers. The slab's free faces can set its gap. The melt's height is fixed by an assumed volume for each oxide, which the added thickness mostly repeats.", "note": "This is one small glass. Its step scatters from glass to glass by 0.6 to 1.2 V, depending on the layer, so only the mean of many is a prediction. A state's shares are as the DFT code divides it among the atoms, and another division would give other shares.", "zero_of_the_shifts": "The blank only adds HfO₂ to HfO₂, which should shift nothing, yet its vacuum step lies 0.26 ± 0.05 V from that of the stack with no layer, for an unknown cause. So the zero of these shifts is unsure by about that much, and those from the blank were mostly more negative than the measured ones.", "threshold_shift_of_all_cells_V": {"mean": -0.523, "standard_error": 0.065, "cells": 128, "mean_from_the_stack_with_no_layer": -0.258}, "r2SCAN": {"vacuum_step_hafnia_less_silica_eV": -1.334, "slab_gap_eV": 2.184, "highest_filled_state_shares": {"Si": 0.03, "O": 0.87, "Hf": 0.0, "W": 0.01, "Pb": 0.09}, "lowest_empty_state_shares": {"Si": 0.01, "O": 0.39, "Hf": 0.01, "W": 0.59, "Pb": 0.0}, "threshold_shift_V": 0.712, "largest_force_left_eV_per_angstrom": 0.049, "dopants": {"Pb": {"effective_coordination_number": 3.04, "oxygen_bond_angstrom": 2.339, "share_of_its_oxygens_on_Si": 0.86, "share_of_its_oxygens_on_Hf": 0.14}, "W": {"effective_coordination_number": 4.58, "oxygen_bond_angstrom": 1.835, "share_of_its_oxygens_on_Si": 0.41, "share_of_its_oxygens_on_Hf": 0.33}}, "Si_O_Si_bridges": 40, "oxygens_on_one_Si": 17, "O_O_bonds": 0}, "structure_from_the_learned_potentials": {"cell_angstrom": [10.5, 10.5, 31.0], "elements": "Si O O Si Si O O O O Si O O O Si O Si O Si O O O O Si O Si Si Si Si O O Si O O O Si Si Si Si O O O O Si O O O Si O O O O O O O O Si O O O O O O O O O Si O Si O Si O Si O O O Hf O O Hf O Hf Hf Hf O O Hf Hf O Hf O O O Hf O Hf O O O O O Hf Hf O O Hf O Hf O O O O O O Hf Hf O O Hf O O O O O Hf O Hf O O O Hf O Hf O O O Hf Hf O O Hf O O O O O W O O O O O W O Pb O O O O O O O Pb O W O O W O W O O W", "tags": "0111101011101010110111000111001100110100100001010011111111011110001000012122112121212112222112111121222122111121111221221211222222122112121121211111111111111111111111111111", "positions_angstrom": [[6.169, 8.598, 8.704], [3.159, 6.343, 13.275], [9.102, 0.686, 10.161], [3.77, 5.133, 12.258], [7.723, 3.052, 13.379], [3.147, 6.063, 6.945], [3.75, 8.514, 12.023], [7.966, 6.501, 6.202], [5.373, 8.091, 10.011], [1.431, 6.166, 10.66], [1.036, 2.051, 16.954], [3.481, 0.656, 8.365], [6.316, 3.687, 13.965], [1.668, 5.991, 7.635], [1.262, 3.011, 19.514], [1.436, 3.488, 6.336], [2.654, 4.196, 17.834], [2.514, 7.756, 12.818], [7.749, 8.847, 8.895], [5.42, 8.815, 18.665], [4.902, 1.32, 10.386], [3.696, 4.032, 13.522], [9.06, 3.06, 6.682], [9.16, 4.525, 7.326], [2.323, 1.757, 8.552], [9.686, 10.112, 11.246], [4.798, 3.658, 14.576], [9.87, 3.923, 11.242], [2.502, 4.258, 5.323], [5.231, 5.897, 5.545], [8.702, 7.778, 9.713], [8.373, 3.921, 12.069], [0.892, 1.212, 9.074], [1.892, 6.64, 9.115], [5.139, 7.847, 11.592], [1.168, 1.704, 12.603], [6.396, 6.218, 6.689], [2.21, 7.537, 18.679], [6.425, 4.864, 7.626], [9.197, 1.808, 7.715], [8.888, 3.201, 14.47], [5.918, 7.503, 7.544], [6.14, 3.351, 7.049], [2.119, 2.193, 7.0], [5.834, 2.175, 8.119], [2.885, 2.817, 9.621], [3.899, 4.96, 5.972], [6.302, 8.589, 12.476], [10.445, 3.09, 5.741], [4.702, 3.563, 6.3], [4.058, 5.741, 19.713], [0.397, 3.034, 12.07], [9.594, 3.199, 9.823], [1.415, 7.444, 11.633], [5.127, 6.178, 11.778], [3.781, 2.422, 10.947], [4.588, 3.764, 11.375], [9.868, 8.716, 10.397], [7.493, 2.953, 6.166], [0.95, 1.848, 14.229], [7.862, 6.895, 10.746], [10.49, 5.372, 10.857], [9.479, 0.723, 15.486], [9.209, 6.753, 8.533], [0.376, 6.528, 6.714], [5.028, 0.92, 8.783], [2.573, 5.134, 11.132], [9.854, 1.72, 9.197], [5.696, 10.062, 8.283], [9.309, 6.097, 7.084], [1.32, 4.409, 7.696], [1.988, 2.681, 18.067], [7.381, 10.104, 23.86], [7.287, 3.244, 19.773], [2.127, 2.369, 25.625], [5.631, 3.74, 24.15], [5.333, 4.126, 18.174], [1.309, 6.343, 19.408], [3.883, 6.324, 25.253], [0.326, 0.636, 19.968], [2.131, 3.739, 24.152], [5.794, 10.156, 20.291], [9.13, 8.99, 24.152], [5.734, 1.026, 21.776], [5.634, 5.178, 25.676], [7.564, 2.212, 21.602], [0.444, 7.156, 21.586], [7.379, 7.578, 23.668], [0.383, 6.325, 25.253], [0.378, 7.577, 23.668], [9.131, 7.62, 25.626], [0.243, 8.608, 20.277], [1.97, 9.872, 20.333], [5.633, 10.428, 25.675], [2.356, 4.656, 20.269], [7.551, 8.626, 19.975], [8.972, 8.73, 22.084], [8.681, 0.039, 17.932], [2.128, 7.618, 25.628], [9.223, 3.391, 21.968], [2.13, 8.989, 24.154], [7.383, 6.325, 25.252], [3.876, 7.577, 23.669], [5.523, 8.726, 21.818], [0.381, 1.076, 25.25], [0.381, 10.103, 23.862], [0.379, 2.123, 21.51], [5.691, 6.144, 21.697], [9.23, 0.883, 21.927], [2.03, 0.914, 21.816], [0.377, 2.327, 23.666], [1.904, 8.604, 13.998], [1.985, 3.495, 21.976], [7.669, 1.92, 18.213], [7.522, 7.219, 21.564], [9.131, 10.428, 25.676], [3.874, 2.327, 23.666], [5.712, 4.544, 20.294], [0.383, 4.854, 23.863], [2.132, 10.427, 25.676], [2.235, 6.072, 21.773], [5.628, 2.37, 25.621], [3.193, 8.109, 19.896], [3.942, 7.255, 21.578], [2.134, 5.177, 25.677], [3.881, 1.076, 25.251], [9.128, 2.37, 25.622], [3.881, 4.853, 23.862], [5.629, 7.62, 25.624], [9.131, 3.741, 24.15], [5.713, 1.029, 18.603], [7.382, 1.076, 25.249], [3.88, 10.103, 23.862], [5.652, 6.557, 17.333], [2.154, 8.698, 22.052], [5.63, 8.991, 24.151], [3.844, 1.838, 21.634], [7.376, 2.329, 23.665], [5.888, 3.534, 22.032], [9.224, 9.978, 20.477], [9.132, 5.178, 25.676], [7.022, 6.199, 19.561], [7.382, 4.856, 23.86], [9.207, 6.22, 21.476], [5.318, 0.307, 13.482], [4.191, 5.291, 17.423], [3.05, 6.792, 17.475], [4.53, 4.88, 15.717], [8.546, 9.831, 12.343], [2.718, 1.789, 12.05], [1.717, 8.998, 18.209], [10.304, 2.785, 15.637], [3.974, 3.313, 20.304], [1.876, 9.865, 15.722], [10.2, 8.749, 16.099], [4.346, 2.384, 15.473], [7.623, 0.748, 20.06], [0.468, 0.342, 11.983], [3.28, 1.692, 17.951], [7.381, 9.609, 14.994], [6.616, 1.792, 16.496], [6.731, 5.038, 10.411], [0.509, 4.324, 15.646], [8.832, 9.791, 16.251], [4.569, 10.217, 16.361], [7.521, 1.499, 13.029], [6.686, 7.608, 18.381], [7.884, 8.134, 17.202], [4.854, 1.294, 16.948], [9.101, 2.826, 17.121], [3.846, 0.214, 20.285], [6.899, 10.167, 13.301]]}, "structure_after_r2SCAN": {"cell_angstrom": [10.5, 10.5, 31.0], "elements": "Si O O Si Si O O O O Si O O O Si O Si O Si O O O O Si O Si Si Si Si O O Si O O O Si Si Si Si O O O O Si O O O Si O O O O O O O O Si O O O O O O O O O Si O Si O Si O Si O O O Hf O O Hf O Hf Hf Hf O O Hf Hf O Hf O O O Hf O Hf O O O O O Hf Hf O O Hf O Hf O O O O O O Hf Hf O O Hf O O O O O Hf O Hf O O O Hf O Hf O O O Hf Hf O O Hf O O O O O W O O O O O W O Pb O O O O O O O Pb O W O O W O W O O W", "tags": "0111101011101010110111000111001100110100100001010011111111011110001000012122112121212112222112111121222122111121111221221211222222122112121121211111111111111111111111111111", "positions_angstrom": [[6.169, 8.598, 8.704], [3.341, 6.252, 13.294], [9.172, 0.701, 10.226], [4.011, 5.102, 12.255], [8.18, 2.94, 13.389], [3.147, 6.063, 6.945], [3.993, 8.448, 12.115], [7.966, 6.501, 6.202], [5.481, 8.077, 10.059], [1.61, 6.171, 10.683], [1.764, 2.194, 16.773], [3.481, 0.656, 8.365], [6.742, 3.538, 13.868], [1.668, 5.991, 7.635], [2.061, 2.97, 19.437], [1.436, 3.488, 6.336], [3.503, 4.117, 17.795], [2.739, 7.692, 12.859], [7.749, 8.847, 8.895], [6.324, 8.692, 18.607], [5.002, 1.306, 10.366], [4.115, 3.99, 13.528], [9.06, 3.06, 6.682], [9.16, 4.525, 7.326], [2.323, 1.757, 8.552], [9.908, 10.075, 11.166], [5.26, 3.563, 14.519], [10.099, 3.885, 11.195], [2.502, 4.258, 5.323], [5.231, 5.897, 5.545], [8.768, 7.821, 9.681], [8.675, 3.863, 12.076], [0.892, 1.212, 9.074], [1.892, 6.64, 9.115], [5.385, 7.814, 11.654], [1.421, 1.639, 12.494], [6.396, 6.218, 6.689], [3.084, 7.441, 18.59], [6.425, 4.864, 7.626], [9.197, 1.808, 7.715], [9.356, 3.187, 14.455], [5.918, 7.503, 7.544], [6.14, 3.351, 7.049], [2.119, 2.193, 7.0], [5.834, 2.175, 8.119], [2.951, 2.817, 9.598], [3.899, 4.96, 5.972], [6.545, 8.553, 12.544], [10.445, 3.09, 5.741], [4.702, 3.563, 6.3], [4.965, 5.638, 19.6], [0.64, 2.934, 11.92], [9.685, 3.227, 9.777], [1.617, 7.442, 11.675], [5.375, 6.146, 11.837], [3.927, 2.445, 10.878], [4.751, 3.777, 11.278], [10.027, 8.74, 10.219], [7.493, 2.953, 6.166], [1.344, 1.858, 14.11], [7.997, 6.954, 10.782], [10.693, 5.349, 10.886], [10.006, 0.723, 15.371], [9.209, 6.753, 8.533], [0.376, 6.528, 6.714], [5.028, 0.92, 8.783], [2.801, 5.174, 11.118], [9.854, 1.72, 9.197], [5.696, 10.062, 8.283], [9.309, 6.097, 7.084], [1.32, 4.409, 7.696], [2.729, 2.645, 17.955], [8.33, 9.979, 23.764], [8.162, 3.147, 19.702], [3.077, 2.244, 25.53], [6.581, 3.615, 24.054], [6.197, 3.992, 18.07], [2.204, 6.251, 19.349], [4.832, 6.199, 25.157], [1.224, 0.538, 19.843], [3.08, 3.614, 24.057], [6.698, 10.048, 20.216], [10.08, 8.866, 24.057], [6.645, 0.924, 21.695], [6.583, 5.054, 25.581], [8.472, 2.104, 21.509], [1.382, 7.05, 21.491], [8.329, 7.454, 23.573], [1.332, 6.2, 25.157], [1.328, 7.452, 23.573], [10.08, 7.495, 25.53], [1.172, 8.524, 20.214], [2.88, 9.786, 20.231], [6.582, 10.304, 25.58], [3.268, 4.545, 20.176], [8.482, 8.498, 19.868], [9.895, 8.618, 21.984], [9.367, -0.012, 17.802], [3.078, 7.494, 25.532], [10.145, 3.273, 21.876], [3.08, 8.864, 24.058], [8.332, 6.2, 25.156], [4.825, 7.452, 23.574], [6.459, 8.62, 21.734], [1.331, 0.951, 25.155], [1.33, 9.978, 23.767], [1.288, 2.022, 21.4], [6.608, 6.041, 21.6], [10.146, 0.768, 21.818], [2.921, 0.801, 21.713], [1.327, 2.202, 23.571], [2.2, 8.568, 14.051], [2.924, 3.365, 21.879], [8.383, 1.852, 18.116], [8.462, 7.1, 21.468], [10.08, 10.304, 25.58], [4.824, 2.202, 23.571], [6.618, 4.437, 20.21], [1.332, 4.73, 23.768], [3.081, 10.303, 25.581], [3.179, 5.955, 21.686], [6.578, 2.245, 25.526], [4.075, 8.008, 19.794], [4.862, 7.161, 21.48], [3.083, 5.052, 25.582], [4.831, 0.951, 25.155], [10.078, 2.245, 25.526], [4.831, 4.729, 23.767], [6.578, 7.495, 25.529], [10.081, 3.616, 24.055], [6.468, 0.964, 18.556], [8.331, 0.952, 25.153], [4.83, 9.978, 23.767], [6.524, 6.43, 17.243], [3.108, 8.589, 21.958], [6.58, 8.866, 24.056], [4.743, 1.722, 21.548], [8.326, 2.204, 23.57], [6.818, 3.434, 21.946], [10.127, 9.876, 20.375], [10.082, 5.054, 25.58], [7.948, 6.069, 19.47], [8.332, 4.731, 23.765], [10.148, 6.11, 21.384], [5.798, 0.362, 13.562], [5.058, 5.204, 17.367], [3.917, 6.7, 17.39], [5.231, 4.825, 15.631], [8.857, 9.644, 12.303], [2.962, 1.749, 11.997], [2.581, 8.892, 18.099], [10.874, 2.834, 15.529], [4.887, 3.213, 20.232], [2.562, 9.829, 15.732], [10.932, 8.81, 16.048], [4.885, 2.312, 15.484], [8.497, 0.647, 19.97], [0.711, 0.276, 11.894], [3.939, 1.549, 17.93], [7.919, 9.513, 14.989], [7.269, 1.778, 16.41], [6.991, 5.03, 10.455], [0.988, 4.408, 15.471], [9.485, 9.751, 16.128], [5.321, 10.141, 16.342], [8.081, 1.365, 13.074], [7.579, 7.476, 18.302], [8.735, 7.995, 17.091], [5.554, 1.228, 16.919], [9.783, 2.803, 17.07], [4.758, 0.085, 20.244], [7.309, 10.081, 13.338]]}, "run_times": ["melt and quench of 2 cells with the learned potential PET-MAD, 64 runs (172 atoms): 2,232 to 5,396 s each on 4 vCPUs (AMD EPYC, Intel Xeon).", "r²SCAN relaxation, 128 runs (172 atoms): 120 to 1,000 s each on 16 vCPUs (AMD EPYC, Intel Xeon).", "HSE06 single point, 4 runs (172 atoms): 479 to 562 s each on 16 vCPUs (AMD EPYC)."]}